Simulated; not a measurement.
{"formula": "Bi4CdSe7", "space_group": "P-3m1", "property": "relaxed structure and formation energy", "method": {"name": "r²SCAN+rVV10", "program": "dft", "known_error": "On layered crystals in our tests, it missed measured formation enthalpies by 0.08 eV per atom and volumes by 1.9% on average. Its competing phases and elements may have used any of our builds. Put on one zero, their energies agreed within 0.13 meV per atom in nine of ten, but about one magnetic run in fifty ended in another state."}, "notes": ["The values with spin–orbit coupling rest on a further run, with no atom moved. All the others leave it out. In our tests on four compounds of Pb, formation energies lay 0.12 eV per atom below measured enthalpies on average without the coupling, and 0.03 below with it.", "The hull is built from a list of measured and predicted phases of these elements, in the same method. Most of those were relaxed by a learned potential and then loosely by DFT, which in a few left the potential's cell as it was.", "Without spin–orbit coupling, which lowers free atoms of Tl, Pb, Bi and Po, the cohesive energy is too high.", "A label such as Bi1 counts that element's sites, in the structure's order.", "Our list of phases has no other structure of this formula, so none was compared.", "Its two gaps alone don't show whether spin–orbit coupling has inverted the bands.", "Without spin–orbit coupling, the gap in r²SCAN+rVV10 of a compound of Pb, Bi or Po can be far wider than the real one, as it is in PbTe and Bi₂Te₃.", "With spin–orbit coupling a gap in r²SCAN+rVV10 is usually too narrow, unless the bands are inverted, so it needn't be nearer the real one than the gap without."], "caution": "Some of these results are doubtful; see the notes after them.", "values": {"formation_energy_eV_per_atom": -0.483, "energy_above_hull_meV_per_atom": 3, "cohesive_energy_eV_per_atom": 3.02, "band_gap_eV": 0.68, "gap_is_direct": true, "least_direct_gap_eV": 0.68, "density_g_per_cm3": 7.43, "volume_Å3_per_atom": 27.96, "magnetic_order": "none", "formation_energy_with_spin_orbit_eV_per_atom": -0.396, "band_gap_with_spin_orbit_eV": 0.1, "least_direct_gap_with_spin_orbit_eV": 0.1, "dimensions_of_bonding": 2, "is_polar": false, "nearest_neighbours_Å": {"Bi–Se": 2.84, "Cd–Se": 2.84}, "neighbours": {"Bi1 and Bi2": "6 Se at 2.84 to 3.09 Å [BiSe₆ octahedron, angles 84 to 93°]", "Cd": "6 Se at 2.84 Å [CdSe₆ octahedron, angles 87 to 93°]", "Se1": "6 Bi at 3.07 Å", "Se2 and Se3": "3 Bi at 2.84 to 2.85 Å", "Se4": "3 Cd at 2.84 Å and 3 Bi at 3.09 Å"}, "lowest_mixture_of_other_formulas": [{"formula": "Bi2Se3", "space_group": "R-3m", "share_of_atoms": 0.833, "formation_energy_eV_per_atom": -0.439, "structure_is_from": "the Materials Project"}, {"formula": "CdSe", "space_group": "P6_3mc", "share_of_atoms": 0.167, "formation_energy_eV_per_atom": -0.726, "structure_is_from": "the Materials Project"}], "energy_above_that_mixture_meV_per_atom": 3}, "structure": {"cell": {"a": 4.131, "c": 22.703}, "sites": [["Bi", "2d", "1/3", "2/3", 0.1541], ["Bi", "2d", "1/3", "2/3", 0.4146], ["Cd", "1a", 0, 0, 0], ["Se", "1b", 0, 0, 0.5], ["Se", "2c", 0, 0, 0.2221], ["Se", "2d", "1/3", "2/3", 0.6541], ["Se", "2d", "1/3", "2/3", 0.9324]], "relaxed_in": "r²SCAN+rVV10", "before_relaxation": {"source": "a calculated one, made by putting other elements into a structure from the Materials Project or the Crystallography Open Database and relaxing it with the learned potential PET-OMat", "space_group": "P-3m1", "cell": {"a": 4.185, "c": 23.932}, "sites": [["Bi", "2d", "1/3", "2/3", 0.1472], ["Bi", "2d", "1/3", "2/3", 0.4193], ["Cd", "1a", 0, 0, 0], ["Se", "1b", 0, 0, 0.5], ["Se", "2c", 0, 0, 0.2122], ["Se", "2d", "1/3", "2/3", 0.6462], ["Se", "2d", "1/3", "2/3", 0.9351]]}}, "notes_on_the_results": {"notes": ["DFT reaches this structure both by itself and after a learned potential has taken the relaxation's first steps. No distortion of lower symmetry was looked for, except any that an order of spins or orbitals brings, so the crystal may be unstable against one.", "With a gap as narrow as this crystal's, r²SCAN+rVV10 can put the wrong valley lowest, as it does in Ge.", "Through its 6 Se, Bi1 shares edges with 6 Bi and 3 Cd, and corners with 3 Cd. Through its 6 Se, Bi2 shares edges with 9 Bi, and corners with 3 Bi (Bi–Se–Bi 180°). Through its 6 Se, Cd shares edges with 6 Bi and 6 Cd, and corners with 6 Bi.", "The strongest bonds, judged by their lengths, form layers, and the shortest contact between those is Se–Se at 3.69 Å.", "The formation energy is relative to rhombohedral Bi, hcp Cd and trigonal Se.", "No moments survive from a start with parallel spins.", "The band gap is direct, at Γ."]}, "run_times": {"relaxation_and_ground_state": ["r²SCAN+rVV10 single point, 5 runs (12 atoms): from 9 s (36 k-points) to 26 s (200 k-points) on 4 vCPUs, summing to 79 s.", "r²SCAN+rVV10 relaxation, 3 runs (12 atoms): from 16 s (36 k-points, 6 steps) to 36 s (98 k-points, 6 steps) on 4 vCPUs, summing to 71 s.", "r²SCAN+rVV10 single point with band energies, 2 runs (12 atoms, 144 k-points): 36 s (bands at 18 k-points) and 70 s (bands at 71 k-points) on 4 vCPUs (Intel Xeon Platinum 8259CL).", "r²SCAN+rVV10+SOC single point with band energies (12 atoms, 36 k-points, bands at 7 k-points): 22 s on 4 vCPUs (Intel Xeon 6975P-C).", "r²SCAN+rVV10+SOC single point with band energies (12 atoms, 36 k-points, with a search for the band edges over many further k-points): 14 s on 16 vCPUs (Intel Xeon 6975P-C).", "Together these used 22 vCPU-minutes."]}}